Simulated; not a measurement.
{"formula": "CrRu6Ir2", "space_group": "C2/m", "property": "magnetic ground state among collinear orders", "method": {"name": "r²SCAN", "program": "dft", "known_error": "On metals of V to Ni other than oxides and halides in our tests, it told rightly whether a magnet has a net moment or is an antiferromagnet in 82 of 96, made strong magnets' net moments 14% too large on average, and gave moments to 13 of 22 that have no magnetic order. Its competing phases and elements may have used any of our builds. Put on one zero, their energies agreed within 0.13 meV per atom in nine of ten, but about one magnetic run in fifty ended in another state."}, "notes": ["The moments are spins alone, and a site's is that within a sphere whose radius is about 0.4 of its atom's shortest bond.", "A label such as Ru1 counts that element's sites, in the structure's order.", "The values with spin–orbit coupling rest on a further run, with no atom moved and the spins started along c. All the others leave it out.", "r²SCAN puts the magnetic metals Cr, Fe and Co too low in energy beside many of their compounds, so one that has been made can seem unstable, most of all where that element is among its competing phases.", "Plain r²SCAN's moments in the antiferromagnetic metals that we tested were about right where the measured ones are large, but 1 to 2 μB too high where those are about 2 μB or less. Plain r²SCAN also gives moments, small or large, to many metals that have no magnetic order."], "caution": "Some of these results are doubtful; see the notes after them.", "values": {"magnetic_order": "antiferromagnetic", "kind_of_order_is_decided_in_this_method": true, "net_moment_μB_per_formula_unit": 0.0, "site_moments_μB": {"Cr": [2.46, -2.46], "Ru1": [0.28, -0.28], "Ru2": [0.04, -0.04], "Ru3": [0.13, -0.13]}, "with_spin_orbit": {"sizes_of_spin_moments_μB": {"Cr": 2.45, "Ru": {"from": 0.04, "to": 0.27}}}, "without_it_on_the_same_k_points": {"sizes_of_spin_moments_μB": {"Cr": 2.46, "Ru": {"from": 0.04, "to": 0.28}}}, "list_of_orders": [{"order": "the ground state's order (spins opposed in all of the Cr–Cr pairs at 2.71 Å, all at 6.63 Å and 1/4 at 7.16 Å)", "energy_meV_per_magnetic_atom": -192}, {"order": "spins opposed in all of the Cr–Cr pairs at 2.71 Å, none at 6.63 Å and 3/4 at 7.16 Å", "energy_meV_per_magnetic_atom": -132}, {"order": "spins opposed in half of the Cr–Cr pairs at 2.71 Å, all at 6.63 Å and 3/8 at 7.16 Å", "energy_meV_per_magnetic_atom": -87}, {"order": "spins opposed in none of the Cr–Cr pairs at 2.71 Å, none at 6.63 Å and half at 7.16 Å", "energy_meV_per_magnetic_atom": -67}, {"order": "parallel spins", "energy_meV_per_magnetic_atom": 0}]}, "structure": {"cell": {"a": 14.081, "b": 2.702, "c": 6.632, "beta": 103.51}, "sites": [["Cr", "2a", 0, 0, 0], ["Ru", "4i", 0.0739, 0, 0.6669], ["Ru", "4i", 0.2598, 0, 0.3355], ["Ru", "4i", 0.3293, 0, -0.0014], ["Ir", "4i", 0.4083, 0, 0.6672]], "relaxed_in": "r²SCAN", "starting_structure": "a calculated one from the Alexandria database"}, "ground_state": {"method": "r²SCAN", "program": "dft", "energy_above_hull_meV_per_atom": 62}, "notes_on_the_results": {"notes": ["By their coarse meshes of k-points, the list's energies can be several meV off.", "Spins are opposed in all of the Cr–Cr pairs at 2.70 Å. The spins form alternating (1 1 −1) layers, 2.5 Å apart.", "This is the lowest state found from nine collinear starts. The list's distances and energies, per Cr, are from rougher runs with fewer k-points, on the structure relaxed from parallel spins. With the two compared states relaxed and with the full k-points, this state lies 199 meV per Cr below parallel spins. The list leaves out further states, from −48 up."]}}